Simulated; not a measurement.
{"formula": "Cs3Sr2CeO6", "space_group": "C2/m", "property": "magnetic ground state among collinear orders", "method": {"name": "r²SCAN", "program": "dft", "known_error": "On oxides and halides that come out as metals without a U in our tests, it told rightly whether a magnet has a net moment or is an antiferromagnet in 25 of 44, and gave moments to 32 of 38 that have no magnetic order. Its competing phases and elements may have used any of our builds. Put on one zero, their energies agreed within 0.13 meV per atom in nine of ten, but about one magnetic run in fifty ended in another state."}, "notes": ["The moments are spins alone, and a site's is that within a sphere whose radius is about 0.4 of its atom's shortest bond.", "A label such as O1 counts that element's sites, in the structure's order.", "r²SCAN leaves the 4f electron of trivalent Ce at the Fermi level, which can make an insulator a metal. A partly filled 4f shell has several states in r²SCAN, and a calculation can end in one that is up to 0.1 eV per atom above the lowest.", "Without a U, r²SCAN can turn an insulating oxide or halide with moments into a metal.", "r²SCAN can give a metal moments that are too large, or that the real one lacks, and can choose the wrong order."], "caution": "Some of these results are doubtful; see the notes after them.", "structure": {"cell": {"a": 6.464, "b": 11.17, "c": 7.151, "beta": 107.56}, "sites": [["Cs", "2a", 0, 0, 0], ["Cs", "4g", 0, 0.3311, 0], ["Sr", "4h", 0, 0.166, 0.5], ["Ce", "2d", 0, 0.5, 0.5], ["O", "4i", 0.2611, 0, 0.6789], ["O", "8j", 0.2069, 0.3512, 0.6735]], "relaxed_in": "r²SCAN", "starting_structure": "a calculated one from the Alexandria database"}, "values": {"magnetic_order": "ferromagnetic", "kind_of_order_is_decided_in_this_method": false, "net_moment_μB_per_formula_unit": 1.0, "magnetisation_T": 0.047, "site_moments_μB": {"Ce": 0.03, "O1": 0.15, "O2": 0.16}, "spin_polarisation_at_fermi_level_percent": -100, "whole_band_gap_of_the_insulating_spin_eV": 2.9, "list_of_orders": [{"order": "parallel spins", "energy_meV_per_magnetic_atom": 0}, {"order": "spins opposed in none of the O2–O2 pairs at 3.05 Å, all at 3.52 Å and all at 5.05 Å", "energy_meV_per_magnetic_atom": 2.5}, {"order": "spins opposed in none of the O2–O2 pairs at 3.05 Å, all at 3.52 Å and none at 5.05 Å", "energy_meV_per_magnetic_atom": 3.6}, {"order": "parallel spins on O2 with the smaller O2 opposed (0.2 μB on only half of the O)", "energy_meV_per_magnetic_atom": 4.5}, {"order": "spins opposed in all of the O2–O2 pairs at 3.05 Å, none at 3.52 Å and none at 5.05 Å", "energy_meV_per_magnetic_atom": 8.0}]}, "ground_state": {"method": "r²SCAN", "program": "dft", "energy_above_hull_meV_per_atom": 65}, "notes_on_the_results": {"notes": ["By their coarse meshes of k-points, the list's energies can be several meV off.", "The polarisation is averaged over about 0.1 eV, and is negative since it favours the minority spin.", "The magnetic order is undecided, since the lowest states are too close to rank with confidence. One of them has opposed spins and no net moment, and the values are for another.", "This is the lowest state found from 17 collinear starts. The list's distances and energies, per O, are from rougher runs with fewer k-points, on the structure relaxed from parallel spins. With the full k-points, and relaxed only where that promised a gain, the best other state lies 2.6 meV per O higher. The list leaves out further states, from +5.4 up.", "The ground state's Fermi level lies about 0.1 eV below a gap of about 2.5 eV, with 1 hole between them for every 12 atoms. It is a half-metal, with its gap in the majority spin."]}}